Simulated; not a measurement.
{"formula": "CaAgVO4", "space_group": "Pnma", "property": "lattice thermal conductivity", "of": {"temperature_K": 600}, "method": {"name": "the phonons' Boltzmann equation with three-phonon, four-phonon and isotope scattering, and wave-like tunnelling between branches, on forces from r²SCAN", "program": "The DFT code, phono3py 4.13 and FourPhonon 1.3, with our own scripts for the force constants", "known_error": "In our tests near 300 K, some in PBEsol, crystals that were too anharmonic for this method or had imaginary modes came out at 0.3 to 4 times the measured value."}, "notes": ["The crystal is taken as perfectly ordered, and any mixing of its elements on one kind of site, as in a solid solution, would usually lower the conductivity, and greatly if their masses differ widely.", "An element's sites are numbered in the order in which the structure lists them.", "Wavevectors q are in the reciprocal axes of the conventional cell.", "The remaining notes are on the crystal's structure and ground state.", "r²SCAN puts Cu's and Ag's filled d levels too high, so such a compound's gap is typically 0.8 to 1.5 eV too narrow, and can close."], "caution": "Some of these results are doubtful; see the notes after them.", "structure": {"cell": {"a": 7.035, "b": 5.896, "c": 9.346}, "sites": [["Ag", "4c", 0.2166, 0.25, 0.062], ["Ca", "4c", 0.4988, 0.25, 0.7651], ["V", "4c", 0.2417, 0.25, 0.3967], ["O", "4c", 0.0316, 0.25, 0.4844], ["O", "4c", 0.4191, 0.25, 0.5207], ["O", "8d", 0.2434, 0.509, 0.79]], "relaxed_in": "r²SCAN", "starting_structure": "a calculated one from the Materials Cloud three-dimensional crystals database, as copied in the data set Massive Atomic Diversity"}, "values": {"conductivity_W_per_m_K": null}, "ground_state": {"method": "r²SCAN", "program": "dft", "energy_above_hull_meV_per_atom": 0, "magnetic_order": "none"}, "notes_on_the_results": {"notes": ["The conductivity isn't settled, since at 600 K the calculated widths of its phonons are on average 15.3% of their frequencies, counting none as over 100%, and we trust this perturbation theory only up to 8%. Without four-phonon scattering, whose calculated rates are unsure once they are so high, the mean width would be 8.0%. The fitted force constants give no imaginary phonon.", "The solution itself came to 1.18 W/(m K), as a mean over directions. That and the figures below may be far off, and count as no values. In our tests, crystals that were too anharmonic mostly came out at 0.4 to 0.9 times their measured conductivities, but CuI at 4 times. The force constants were fitted to the forces in 50 randomly displaced supercells, with Born charges found by perturbation theory with r²SCAN.", "By direction, the solution came to 1.42 W/(m K) along a, 1.05 along b and 1.08 along c.", "The heat capacity is 2.77 MJ/(m³ K). In displacements as large as classical thermal motion's, the cubic forces are 23% of the harmonic ones. The strongest bonds set that figure, which says little of a loosely held atom. Over all the modes, most of which carry little heat, the phonons' widths are on average 15.3% of their frequencies, and would be 8.0% without four-phonon scattering. Four-phonon collisions make 35% of the scattering of those that carry the heat.", "Half of the heat is carried by phonons below 69 cm⁻¹, and nine tenths below 308, in a spectrum that reaches 909 and whose widest gap runs from 432 to 737. Half is carried by free paths of over 1.2 nm, in modes that hold 3.5% of the heat capacity. Half is carried by phonons that are faster than 2.0 km/s, and half by those that live longer than 0.55 ps. These medians follow whichever modes still carry the heat, so more scattering can raise them.", "By frequency, in steps of 100 cm⁻¹ from zero, the shares of the heat are 61, 18, 11, 3, 1, 0, 0 and 2%, with 4% above 800. By branch, counted from the lowest at each wavevector, the first 6 carry 8, 13, 0, 0, 6 and 6%, and the other 78 together 66%.", "These are the 8 modes with the largest shares of the heat on this mesh of 175 wavevectors, each with its number of equivalent wavevectors, its frequency, speed and lifetime, and their joint share: branch 2 at q = (0, 0, 1/5), ×2, 16 cm⁻¹, 2.1 km/s, 33 ps, 5.2%; branch 2 at q = (0, 1/7, 0), ×2, 22 cm⁻¹, 2.4 km/s, 14 ps, 3.4%; branch 7 at q = (0, 0, 1/5), ×2, 40 cm⁻¹, 5.0 km/s, 3.2 ps, 2.9%; branch 1 at q = (0, 1/7, 0), ×2, 17 cm⁻¹, 2.0 km/s, 16 ps, 2.6%; branch 2 at q = (1/5, 0, 1/5), ×4, 33 cm⁻¹, 2.8 km/s, 3.6 ps, 2.2%; branch 1 at q = (0, 1/7, 1/5), ×4, 26 cm⁻¹, 2.0 km/s, 6.4 ps, 1.8%; branch 1 at q = (0, 0, 1/5), ×2, 15 cm⁻¹, 1.9 km/s, 13 ps, 1.6%; branch 1 at q = (1/5, 1/7, 0), ×4, 27 cm⁻¹, 2.1 km/s, 4.4 ps, 1.5%. The modes nearest Γ also stand for the longer waves that the mesh misses, so their shares, and those of the lowest frequencies, depend on the mesh. The four-phonon rates are sampled at random, so the lifetime and share of a mode that is scattered mostly that way can be far off.", "It would be 32% higher without four-phonon scattering, the same with one isotope of each element, and the same by relaxation times, which treat every collision as resisting the flow. Tunnelling between modes gives 56% of it, or 0.67 W/(m K), which is left out of the shares of the heat above. Our own correction for the longest sound waves, which phono3py's mesh samples poorly, gives 4% of the conductivity. In grains of 100 nm, whose walls scatter every phonon, it is 1.15 W/(m K), or 97% as much. Of the heat in those grains, tunnelling aside, half is carried below 79 cm⁻¹ and nine tenths below 333, and the lowest three branches carry 17%. With the bulk crystal's tunnelling, the conductivity within such a grain is 1.40 W/(m K) along a, 1.01 along b and 1.02 along c. Tunnelling isn't calculated again for the mean values without four-phonon scattering, with one isotope of each element and in grains, but is held at 0.67 W/(m K).", "By the fitted force constants, the lowest optical mode at Γ is 28 cm⁻¹, moving the atoms mostly along a, with 70% of its kinetic energy on Ag and 20% on O (10% on O2); and the lowest mode of the waves that double the cell, at q = (0, 0, 1/2), is 29 cm⁻¹, moving the atoms mostly along b, with 83% of its kinetic energy on Ag. Under 40 cm⁻¹ the fit can be off by tens of cm⁻¹, and can hide a weak instability.", "At 600 K its phonons are strongly damped. Heat then also shifts their frequencies, which is left out, and can change the value by a third or more.", "A separate calculation of its harmonic spectrum, by frozen waves, found no imaginary mode at its own wavevectors."]}, "run_times": {"this_property": ["Drawing of randomly displaced supercells: 3 s on 4 vCPUs (AMD EPYC).", "r²SCAN single point, 54 runs: from 12 s (140 atoms, 1 k-point) to 54 s (140 atoms, 6 k-points) on 16 vCPUs (AMD EPYC), summing to 23 min.", "r²SCAN DFPT permittivity and Born charges with their ground state (28 atoms, 54 k-points, further k-points of its own for the field's response): 41 s on 16 vCPUs (AMD EPYC).", "phono3py and FourPhonon, phonon Boltzmann transport with three-phonon scattering and randomly sampled four-phonon processes, after a fit of force constants to given forces (28 atoms, 175 three-phonon q-points): 5.7 min on 16 vCPUs (AMD EPYC).", "Together these used 7.9 vCPU-hours."]}}